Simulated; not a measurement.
{"what": "The passage of one Li atom through monolayer h-BN with a single B vacancy, at 4% biaxial tension.", "series": ["Metals through monolayer h-BN with a single B vacancy, at 4% biaxial tension (the metal changes)", "Li through monolayer h-BN with a single B vacancy, under biaxial tension (the strain changes)"], "method": "Plane-wave PAW DFT in our DFT code, with a smooth cutoff about 510 eV, Gaussian smearing of 0.01 eV, a dipole correction and a search for lower electronic states at each minimum and top. Structures, and every value that names no other method, are from r²SCAN+rVV10 on Γ alone, at its own lattice constant. The values of HSE06+rVV10, rev-vdW-DF2, RPBE are single points at those structures, and not their own minima or saddles. HSE06's rVV10 has our DFT code's own fitted damping. RPBE has no dispersion. VASP 6.6.1 repeated r²SCAN+rVV10's single points with its own PAW datasets, at 600 eV. The periodic cell is neutral, with one guest, and the sheet free-standing, with no substrate, metal film or field. Energies are static, with no zero-point or thermal terms, and with collinear spin and no spin–orbit coupling.", "search": "The learned potential PET-MAD-S 1.6 proposed the structures: it dropped the atom on up to ten spots of each face (or of one, where they're alike) and put it at 16 random places in the sheet, all within 2.3 Å of the defect's middle, and relaxed 1 way through, of which 1 had its minima relaxed in DFT. The minima and tops given here were then relaxed in r²SCAN+rVV10, with every atom free and the cell fixed, the tops by a climbing elastic band. The atom was also dropped into the widest channel in r²SCAN+rVV10 itself. The path is the lowest over all those hops, which may be joined through copies by symmetry. Hops that looked far lower than the highest weren't climbed. No path was tried on which the atom stays behind in place of one of the sheet's, so a lower route may exist.", "lab_check": "The barriers are unchecked, as we found no measured one for a metal's passage through a known opening. Against related measurements, mostly on supported sheets or bulk crystals, r²SCAN+rVV10 missed two of our marks. Taking a top under the free atom's energy plus 0.3 eV as passable, it gave 4 of 5 reported outcomes (3 of them inferred with DFT's help), but not the only one that was blocked, Au at bilayer silica. For K on graphene it gave a binding 46% (0.46 eV) stronger, and a height just over 7% lower, than those on graphite, against marks of 25% and 7%. It met our marks on 6 bond lengths in graphene's holes (1.2% off on average; 4 are EXAFS fits of N-doped carbon powders) and on adatoms' sites and magnetism (5 of 6 right, but not Co's site).", "known_errors": "The search can miss a lower path or minimum. A second one, with other random starts and twice the effort, moved 5 of 58 random cases' barriers by over 0.1 eV: one down by 0.4 eV (53%), and four up by 8 to 14%. Another learned potential led DFT to a barrier over 0.1 eV lower in 2 of 27 (by 4 to 5%), and to such a deeper minimum in 1 of 28 (by 7% of its binding). Cells about twice as large moved 10 barriers by 0.05 eV on average (1.5% of their mean, but 45% of the smallest), and their binding energies by up to 7%, though the cases that depend most on the k-mesh weren't among them. In 4 cases VASP, on the same structures, differed by up to 0.02 eV in the barrier (at most 8%) and up to 0.13 eV in the binding energy (29% of that one).", "definitions": "A minimum counts if the guest has pulled none of the sheet's atoms from its place and lies within 3.1 Å of the defect's axis, or else only where no other was found. A landing is the lowest such one that an atom dropped from that side relaxed into, which can lie within the sheet, or at which the proposed paths stopped at over 0.5 Å from the middle on that side, if the way from there has the same top. A barrier is the path's top over that landing, so it leaves out the energy to get away again afterwards. The binding energy is the free atom's and the empty sheet's, less that of the deepest minimum that counts, which needn't lie on the path. A height is over the sheet's middle plane, as that lies about the atom. The solid metal is bcc Li.", "empty_sheet": {"cell": "N36B35", "unstrained_lattice_constant_A": 2.499, "faces_are_alike": true, "widest_straight_channel_radius_to_the_nuclei_A": 1.78, "buckling_A": 0.0, "cell_moment_muB": {"r²SCAN+rVV10": 1.0, "HSE06+rVV10": 1.0, "rev-vdW-DF2": 1.0, "RPBE": 1.0, "r²SCAN+rVV10 in VASP": 1.0}, "highest_filled_and_lowest_empty_level_from_the_upper_vacuum_eV": {"r²SCAN+rVV10": [-6.18, -4.76], "HSE06+rVV10": [-6.73, -4.4]}, "about": "This is the lowest form that was found from starts near the plain cut. One whose atoms have hopped to other sites could be lower.", "largest_move_as_the_opening_relaxed_A": 0.3}, "free_atom_moment_muB": {"r²SCAN+rVV10": 1.0, "HSE06+rVV10": 1.0, "rev-vdW-DF2": 1.0, "RPBE": 1.0, "r²SCAN+rVV10 in VASP": 1.0}, "outcome": "In r²SCAN+rVV10 the opening holds the atom 4.8 eV more tightly than the perfect sheet does, so getting away costs more than passing.", "energies": {"barrier_from_above_eV": {"r²SCAN+rVV10": 0.92, "HSE06+rVV10": 0.93, "rev-vdW-DF2": 0.93, "RPBE": 0.99, "r²SCAN+rVV10 in VASP": 0.92}, "binding_energy_eV": {"r²SCAN+rVV10": 4.94, "HSE06+rVV10": 4.84, "rev-vdW-DF2": 5.18, "RPBE": 4.81, "r²SCAN+rVV10 in VASP": 4.93}, "top_over_the_free_atom_eV": {"r²SCAN+rVV10": -4.01, "HSE06+rVV10": -3.9, "rev-vdW-DF2": -4.25, "RPBE": -3.82, "r²SCAN+rVV10 in VASP": -4.01}, "deepest_minimum_over_the_solid_metal_eV": {"r²SCAN+rVV10": -3.31}, "top_over_the_solid_metal_eV": {"r²SCAN+rVV10": -2.39}, "deepest_minimum_over_an_adatom_on_the_perfect_sheet_eV": {"r²SCAN+rVV10": -4.78, "HSE06+rVV10": -4.69, "rev-vdW-DF2": -5.0, "RPBE": -4.87}, "top_over_an_adatom_on_the_perfect_sheet_eV": {"r²SCAN+rVV10": -3.86, "HSE06+rVV10": -3.76, "rev-vdW-DF2": -4.07, "RPBE": -3.87}}, "agreement": {"barrier_from_above": "The 4 functionals span 0.07 eV (8% of r²SCAN+rVV10's value), and agree on the sign.", "binding_energy": "The 4 functionals span 0.37 eV (7% of r²SCAN+rVV10's value), and agree on the sign.", "top_over_the_free_atom": "The 4 functionals span 0.43 eV (11% of r²SCAN+rVV10's value), and agree on the sign."}, "rates": {"about": "log₁₀ of the passages a second of an atom at the upper landing, by Arrhenius's law with an assumed, and not calculated, attempt frequency of 10¹³ per second. It leaves out getting away on the far side, and the atom's leaving by easier ways.", "at_100_C": {"r²SCAN+rVV10": 0.6, "HSE06+rVV10": 0.4, "rev-vdW-DF2": 0.4, "RPBE": -0.4, "spread_in_decades": 0.9}, "at_400_C": {"r²SCAN+rVV10": 6.1, "HSE06+rVV10": 6.0, "rev-vdW-DF2": 6.0, "RPBE": 5.6, "spread_in_decades": 0.5}}, "landing_from_above": {"height_A": 1.12, "nearest_neighbours_A": {"N": [1.99, 1.99, 1.99]}, "guest_hirshfeld_moment_muB": 0.02, "guest_bader_charge_e": 0.9, "largest_move_of_a_sheet_atom_A": 0.18, "cell_moment_muB": {"r²SCAN+rVV10": 2.0, "HSE06+rVV10": 2.0, "rev-vdW-DF2": 2.0, "RPBE": 2.0, "r²SCAN+rVV10 in VASP": 2.0}, "highest_filled_and_lowest_empty_level_from_the_upper_vacuum_eV": {"r²SCAN+rVV10": [-5.81, -4.68], "HSE06+rVV10": [-6.16, -4.42]}}, "top_of_the_path": {"height_A": -0.0, "nearest_neighbours_A": {"N": [1.81, 1.83, 1.83]}, "guest_hirshfeld_moment_muB": 0.07, "guest_bader_charge_e": 0.87, "largest_move_of_a_sheet_atom_A": 0.07, "cell_moment_muB": {"r²SCAN+rVV10": 2.0, "HSE06+rVV10": 2.0, "rev-vdW-DF2": 2.0, "RPBE": 2.0, "r²SCAN+rVV10 in VASP": 2.0}, "highest_filled_and_lowest_empty_level_from_the_upper_vacuum_eV": {"r²SCAN+rVV10": [-6.07, -5.59], "HSE06+rVV10": [-6.48, -5.4]}, "energy_of_bending_the_sheet_alone_eV": 0.13}, "path": {"about": "From above to below, in r²SCAN+rVV10. Energies count from the landing from above, and the images' include the smearing's entropy.", "steps": [{"minimum_eV": 0.0, "height_A": 1.12, "nearest_neighbours_A": {"N": [1.99, 1.99, 1.99]}}, {"hop": "climbed", "top_eV": 0.92, "images_height_A": [1.12, 0.73, -0.0, -0.74, -1.12], "images_eV": [0.0, 0.23, 0.92, 0.22, 0.0], "images_cell_moment_muB": [2.0, 2.0, 2.0, 2.0, 2.0]}, {"minimum_eV": 0.0, "height_A": -1.12, "nearest_neighbours_A": {"N": [1.99, 1.99, 1.99]}}], "crosses_this_far_from_the_axis_A": 0.0}, "structures": {"about": "Cartesian positions in Å, from r²SCAN+rVV10, of the guest and of 24 of the sheet's atoms about its way.", "cell": [[15.596, 0.0, 0.0], [-7.798, 13.507, 0.0], [0.0, 0.0, 14.0]], "empty": ["N 1.55 -0.91 0.00", "B -1.35 2.31 0.00", "N -0.01 1.80 0.00", "N -1.32 3.81 0.00", "B 1.33 -2.32 0.00", "N 2.64 -3.05 0.00", "B 2.66 0.01 0.00", "N 3.95 -0.76 0.00", "B 1.34 2.30 0.00", "N 2.62 1.51 0.00", "B 0.00 4.53 0.00", "N 1.31 3.80 0.00", "B 3.93 -2.27 0.00", "B 3.91 2.26 0.00", "N -3.95 -0.76 0.00", "B -3.92 -2.26 0.00", "N -2.63 -3.04 0.00", "B -2.66 0.02 0.00", "N -1.54 -0.89 0.00", "B -3.92 2.26 0.00", "N -2.62 1.52 0.00", "B 0.00 -4.52 0.00", "B -1.32 -2.31 0.00", "N 0.00 -3.03 0.00"], "landing_from_above": ["Li 0.00 0.00 1.17", "N 1.48 -0.85 0.15", "B -1.32 2.29 0.01", "N 0.00 1.71 0.15", "N -1.32 3.80 0.00", "B 1.33 -2.29 0.01", "N 2.63 -3.04 -0.01", "B 2.65 -0.01 0.01", "N 3.94 -0.76 -0.01", "B 1.32 2.29 0.01", "N 2.61 1.51 -0.01", "B 0.00 4.53 -0.01", "N 1.32 3.80 0.00", "B 3.92 -2.26 -0.01", "B 3.91 2.26 -0.02", "N -3.94 -0.76 -0.01", "B -3.92 -2.26 -0.01", "N -2.63 -3.04 -0.01", "B -2.65 -0.01 0.01", "N -1.48 -0.85 0.15", "B -3.91 2.26 -0.01", "N -2.61 1.51 -0.01", "B 0.00 -4.51 -0.02", "B -1.33 -2.29 0.01", "N 0.00 -3.02 -0.01"], "top_of_the_path": ["Li 0.00 -0.05 0.00", "N 1.61 -0.92 -0.01", "B -1.31 2.32 0.00", "N 0.00 1.77 0.00", "N -1.32 3.82 0.00", "B 1.35 -2.33 0.00", "N 2.65 -3.06 0.00", "B 2.70 0.01 0.00", "N 3.98 -0.76 0.00", "B 1.31 2.32 0.00", "N 2.62 1.52 0.00", "B 0.00 4.54 0.00", "N 1.32 3.82 0.00", "B 3.94 -2.27 0.00", "B 3.91 2.26 0.00", "N -3.98 -0.76 0.00", "B -3.94 -2.27 0.00", "N -2.65 -3.06 0.00", "B -2.70 0.01 0.00", "N -1.60 -0.92 0.00", "B -3.91 2.26 0.00", "N -2.62 1.52 0.00", "B 0.00 -4.52 0.00", "B -1.35 -2.33 0.00", "N 0.00 -3.02 0.00"]}, "run_times": ["relaxation with r²SCAN+rVV10 in our DFT code (2 atoms): 4 s on 8 vCPUs (AMD EPYC).", "starting structures, relaxed by the learned potential PET-MAD-S 1.6 (71 atoms): 55 s on 4 vCPUs (AMD EPYC).", "r²SCAN+rVV10 relaxations in our DFT code, with searches for lower electronic states, 17 runs (71 to 72 atoms): 129 to 379 s each on 16 vCPUs (AMD EPYC, Intel Xeon).", "a search for resting places and paths, by the learned potential PET-MAD-S 1.6 (72 atoms): 140 s on 8 vCPUs (AMD EPYC).", "r²SCAN+rVV10 climbing elastic band in our DFT code, with a search for lower electronic states at its top (72 atoms): 670 s on 16 vCPUs (AMD EPYC).", "single points in our DFT code, with searches for lower electronic states, by r²SCAN+rVV10, rev-vdW-DF2, RPBE, 4 runs (1 to 72 atoms): 37 to 344 s each on 16 vCPUs (AMD EPYC, AMD EPYC 9755).", "HSE06+rVV10 single point in our DFT code, started from r²SCAN+rVV10's, with searches for lower electronic states, 3 runs (1 to 72 atoms): 12 to 29 s each on one H100.", "single points in our DFT code, with searches for lower electronic states, by r²SCAN+rVV10 (71 atoms): 74 s on 16 vCPUs (AMD EPYC).", "HSE06+rVV10 single point in our DFT code, started from r²SCAN+rVV10's, with searches for lower electronic states (71 atoms): 28 s on one H200.", "r²SCAN+rVV10 relaxation of the solid metal in our DFT code (1 atoms): 8 s on 8 vCPUs (AMD EPYC)."]}